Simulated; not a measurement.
{"formula": "CdZnSi2P4", "space_group": "I-4", "property": "point defect", "of": {"defect": "In on Cd's site"}, "method": {"name": "HSE06 supercell at one k-point, with the atoms held where r²SCAN left them after a search in PBEsol, and corrected for its size", "program": "VASP 6.6.1, with our DFT code for the band gap and the permittivities, and pydefect 0.10.1 for the correction", "known_error": "Twenty donors' levels were 0.13 eV from measured ones on average, but the eight deeper than 0.1 eV were 0.3 off and the worst 1.2."}, "notes": ["Charges from +1 to −1 were calculated, in a supercell of 48 atoms whose images lie 10.2 Å apart. There, at one mean-value k-point, away from Γ, VASP relaxed seven defect structures with PBEsol, and then, with r²SCAN, the best at each charge that the defect held. A relaxation stops, often at its first step in the second functional, once it is predicted to gain under 4 meV more in the first or 8 meV in the second, and that gain is counted. One that runs out of steps may have up to 50 meV left. The size correction (after Kumagai and Oba) uses a static permittivity of 11.6 to 11.8 by axis.", "Only the nearest neighbours are listed, so longer bonds may be left out.", "A shallow level's depth isn't the hybrid's own, since the model takes its mass and permittivity from the study in r²SCAN.", "The remaining notes are on the crystal's structure and ground state.", "The gap in r²SCAN is typically 20 to 30% too narrow, by our tests."], "caution": "Some of these results are doubtful; see the notes after them.", "values": {"host_band_gap_eV": 2.13, "stable_charges": [1, 0], "transition_levels": [{"charges": "+1/0", "above_valence_band_eV": 2.09, "below_conduction_band_eV": 0.04, "kind": "shallow donor"}]}, "structure": {"cell": {"a": 5.527, "c": 10.512}, "sites": [["Cd", "2a", 0, 0, 0], ["Zn", "2c", 0, 0.5, 0.25], ["Si", "2b", 0, 0, 0.5], ["Si", "2d", 0, 0.5, 0.75], ["P", "8g", 0.2183, 0.2385, 0.6304]], "relaxed_in": "r²SCAN", "starting_structure": "a calculated one from the Open Quantum Materials Database"}, "ground_state": {"method": "r²SCAN", "program": "our DFT code", "energy_above_hull_meV_per_atom": 14, "magnetic_order": "none"}, "notes_on_the_results": {"notes": ["VASP then ran HSE06 on two of the defect's structures and on the perfect cell, with the atoms held. Those are the states that were stable in r²SCAN or might become so, and the hybrid hasn't tested any other charge. The valence-band top is the perfect cell's highest level, moved by r²SCAN's step from its k-point to the true top, and the gap of 2.1 eV is HSE06's by our DFT code.", "As the Fermi level rises through the gap, the defect's charge goes from +1 to 0. (+1/0) is shallow: no deeper state of its electron was found, and a hydrogen-like model with a calculated band mass of 0.44 free-electron masses binds it by roughly 0.043 eV. No negative state was found to be stable in the gap.", "Counting from the valence-band top, the study from r²SCAN's energies, in the same gap, has (+1/0) shallow, about 0.043 eV from the conduction-band bottom by a hydrogen-like model.", "At a charge of +1, it has 4 P at 2.53 Å, where Cd had 4 P at 2.53 Å.", "At a charge of −1 the extra electrons spread widely from each of the search's usual starting structures that settled in PBEsol, whose conduction band lies too low. So three distorted starting structures were relaxed again at a k-point where that band lies 0.28 eV higher. The lowest structure that kept those electrons localised gave no such state back at the usual k-point, with its atoms held. A DX centre isn't ruled out."]}, "run_times": {"this_property": ["Our DFT code, r²SCAN single point (8 atoms, 4×4×4 k-mesh): 6 s on 4 vCPUs (AMD EPYC).", "Our DFT code, HSE06 single point with band energies (8 atoms, 4×4×4 k-mesh, bands at 1 k-point): 25 s on 16 vCPUs (AMD EPYC).", "Our DFT code, r²SCAN single point with band energies (8 atoms, 128 k-points, bands at 4 k-points): 14 s on 4 vCPUs (Intel Xeon).", "Our DFT code, r²SCAN DFPT Γ-point phonons, permittivity and Born charges with their ground state (8 atoms, 5×5×5 k-mesh, further k-points of its own for the field's response): 24 s on 16 vCPUs (AMD EPYC).", "pydefect, finite-size charge corrections, 9 runs: 2 to 3 s each on 4 vCPUs, summing to 21 s.", "Its runs, timed or not, include those on the perfect crystal, and the semilocal search for the defect's structures."]}}